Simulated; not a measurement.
{"formula": "Ba5InGa5", "space_group": "P-6m2", "property": "orbital make-up of the electronic states", "method": {"name": "r²SCAN, with Löwdin's projections of the states", "program": "our DFT code", "known_error": "In our tests on 61 crystals, our DFT code and VASP agreed within 0.05 eV on a centre and 1 point on a share nine times in ten, but another choice of orbitals often changes a share by 10 to 60% of itself, and typically moves a centre by 0.1 eV, or by 0.3 for an early metal's d and 0.7 for a metal's p."}, "notes": ["Our DFT code projects the states on free atoms' orbitals, made orthogonal by Löwdin's method, and our own script averages over energy, so counts and shares are approximate.", "A shell's centre is the mean energy of the middle 80% of its filled states, over all its element's atoms, and its marks are the means around their 10% and 90% points. Its count includes its share of the bonds, so a formally empty shell has one too.", "Energies are from the Fermi level, and states are counted down to −17 eV. A shell may have gaps between its marks, so its centre is a mean and needn't be a level. Weight in a distant band can pull a mark far out, and the centre too.", "Densities of states are of both spins, and are converged to about 5%, except beside narrow peaks and in dips. Those at the Fermi level are averaged over about 0.1 eV, so beside a steep edge they take in its tail.", "The rest of the states lies in shells that aren't named, such as most elements' outer s, or in no orbital, as between the atoms. Most metals' empty p shells aren't projected on, so their neighbours' counts and shares take in part of that weight.", "The empty d shell of Ba is projected on for the shares, and not for the counts.", "The d shell of Ba is wide enough to take in part of the neighbours' states, so its weight at the Fermi level can be too high.", "These states are calculated without spin–orbit coupling, which would split Ba 5p and In 5p."], "values": {"filled_shells": {"Ba 5p": {"electrons_per_atom": 6.0, "centre_eV": -14.34, "lower_mark_eV": -14.8, "upper_mark_eV": -13.9}, "In 5s": {"electrons_per_atom": 1.6, "centre_eV": -4.68, "lower_mark_eV": -4.9, "upper_mark_eV": -4.3}, "In 5p": {"electrons_per_atom": 3.6, "centre_eV": -0.59, "lower_mark_eV": -2.3, "upper_mark_eV": -0.2}, "Ga 4s": {"electrons_per_atom": 1.2, "centre_eV": -6.16, "lower_mark_eV": -9.1, "upper_mark_eV": -2.6}, "Ga 4p": {"electrons_per_atom": 2.5, "centre_eV": -2.64, "lower_mark_eV": -8.2, "upper_mark_eV": -0.7}}, "states_at_the_fermi_level_per_eV_per_atom": 0.51, "mean_states_per_eV_per_atom_in_ranges_from_the_fermi_level": {"−1.5 to 0 eV": 0.65, "−0.3 to 0 eV": 0.61, "0 to 0.3 eV": 0.47, "0 to 1.5 eV": 0.63}, "shares_at_the_fermi_level_percent": {"Ba 5d": 40, "Ga 4p": 29, "In 5p": 22, "Ga 4s": 2, "the rest": 7}, "states_at_the_fermi_level_per_eV_per_atom_of_its_element": {"Ba 5d": 0.44, "In 5s": 0.018, "In 5p": 1.22, "Ga 4s": 0.022, "Ga 4p": 0.33}}, "structure": {"cell": {"a": 6.195, "c": 10.706}, "sites": [["Ba", "1a", 0, 0, 0], ["Ba", "2h", "1/3", "2/3", 0.334], ["Ba", "2i", "2/3", "1/3", 0.2005], ["In", "1c", "1/3", "2/3", 0], ["Ga", "2g", 0, 0, 0.3502], ["Ga", "3k", 0.806, 0.194, 0.5]], "relaxed_in": "r²SCAN", "starting_structure": "a calculated one from the Alexandria database"}, "ground_state": {"method": "r²SCAN", "program": "our DFT code", "energy_above_hull_meV_per_atom": 14, "magnetic_order": "none"}, "notes_on_the_results": {"notes": ["Within 1.5 eV of the Fermi level the density of states, per eV and atom and averaged over about 0.1 eV, is highest (1.06) at +1.20 eV. Within 1.5 eV of the Fermi level it is lowest (0.20) at +0.45 eV."]}, "run_times": {"this_property": ["Our DFT code, r²SCAN single point with density of states, 2 runs (11 atoms, 196 k-points, 864-point k-mesh for the density of states): 31 to 37 s each on 16 vCPUs (AMD EPYC).", "Of these, the runs added for the analysis of the shells (methods run: r²SCAN) used 8.3 vCPU-minutes.", "Of these, the runs added for the analysis of the Fermi level (methods run: r²SCAN) used 9.9 vCPU-minutes.", "A calculation may also rest on runs that weren't added for it."]}}